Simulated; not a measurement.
{"formula": "Ca4AgZn2", "space_group": "I4/mmm", "property": "electric field gradients and quadrupole couplings", "method": {"name": "r²SCAN", "program": "dft", "known_error": "In our tests on 74 crystals, none a known magnet or with a U, 83 quadrupole couplings lay typically 10% from the measured ones, but small ones can be far off, and in four salts with nearly degenerate d orbitals Fe's Mössbauer splittings were mostly 1.6 to 3 times too large."}, "notes": ["The gradients are for atoms at rest. Vzz is the tensor's principal value of largest size. A coupling is the size of eQVzz/h, for the isotope's tabulated quadrupole moment Q (Stone, IAEA, INDC(NDS)-0833, 2021).", "The gradients are those of the magnetic state, whose order, uneven filling of the orbitals or slight distortion can give a site a gradient or an asymmetry that the structure's symmetry forbids. Where it makes a site's atoms differ, the largest is given. An NQR line leaves out the hyperfine field of that order, which would split it."], "caution": "Some of these results are doubtful; see the notes after them.", "values": {"sites": {"Ca": {"Vzz_1e21_V_per_m2": 2.4, "asymmetry": 0.08, "isotope": "43Ca", "quadrupole_coupling_size_MHz": 2.36, "highest_NQR_line_MHz": 0.506}, "Ag": {"Vzz_1e21_V_per_m2": 7.07, "asymmetry": 0.0}, "Zn": {"Vzz_1e21_V_per_m2": -0.55, "asymmetry": 0.3, "Vzz_axis": "at right angles to c", "isotope": "67Zn", "quadrupole_coupling_size_MHz": 1.64, "highest_NQR_line_MHz": 0.483}}}, "structure": {"cell": {"a": 7.379, "c": 7.274}, "sites": [["Ca", "8f", 0.25, 0.25, 0.25], ["Ag", "2a", 0, 0, 0], ["Zn", "4c", 0, 0.5, 0]], "relaxed_in": "r²SCAN", "starting_structure": "a calculated one from the Alexandria database"}, "ground_state": {"method": "r²SCAN", "program": "dft", "energy_above_hull_meV_per_atom": 84, "magnetic_order": "antiferromagnetic"}, "notes_on_the_results": {"notes": ["At Zn, a coarser mesh of k-points changes the gradient by 20%.", "At Ca and Ag, a coarser mesh of k-points may change the gradient by up to a quarter, or by 0.04 × 10²¹ V/m² where it is small.", "The remaining notes are on the crystal's structure and ground state.", "Each spin is spread over several atoms or lies between them. The spin density's absolute value adds up to 1.36 μB per formula unit, and the moments within atomic spheres, without their signs, to 0.27. The state that counts as parallel spins has a net moment of 0.87 μB per formula unit, though part of that state's own spin density is opposed, so that its absolute value adds up to 1.51. DFT often gives a metal weak moments that the real one lacks, so this one's may not be real."]}, "run_times": {"this_property": ["r²SCAN single point with electric field gradients, 2 runs (14 atoms, spin-polarised): 2.3 min (250 k-points) and 6.2 min (432 k-points) on 4 vCPUs (Intel Xeon).", "r²SCAN single point with electric field gradients, 2 runs (14 atoms, spin-polarised): 2.4 min (250 k-points) and 2.7 min (432 k-points) on 16 vCPUs (Intel Xeon).", "Together these used 1.9 vCPU-hours."]}}